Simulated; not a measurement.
{"formula": "NaBi(SO4)2", "space_group": "P2_1/m", "property": "refractive index and optical absorption", "method": {"name": "r²SCAN by independent particles, moved to HSE06's gap, without excitons, local fields, phonons or spin–orbit coupling", "program": "dft", "known_error": "In our tests on 54 crystals with direct gaps over 1.2 eV, it missed the refractive index measured below the gap by 3% on average, while Abbe numbers were about a quarter too high, and absorption near the edge was often only half the measured."}, "notes": ["If p, d or f levels of Bi form a band edge, spin–orbit coupling mixes them, which can brighten a weak or forbidden transition, though not one that parity forbids, and can shrink the spread between polarisations.", "The onsets share the error of HSE06's gap. In our tests on 56 compounds of Tl, Pb or Bi, HSE06 without spin–orbit coupling missed the measured gap by 0.5 eV on average, and was usually too wide.", "Coordinates of k are in the reciprocal axes of the conventional cell.", "The remaining notes are on the crystal's structure and ground state.", "With spin–orbit coupling a gap in r²SCAN is usually too narrow, so it needn't be nearer the real one than the gap without."], "caution": "Some of these results are doubtful; see the notes after them.", "structure": {"cell": {"a": 4.736, "b": 7.09, "c": 9.497, "beta": 96.14}, "sites": [["Na", "2e", 0.1517, 0.25, 0.3313], ["Bi", "2e", 0.1417, 0.25, 0.8169], ["S", "2e", 0.6502, 0.25, 0.0798], ["S", "2e", 0.664, 0.25, 0.5814], ["O", "2e", 0.3426, 0.25, 0.0885], ["O", "2e", 0.3575, 0.25, 0.6056], ["O", "2e", 0.6833, 0.25, 0.4304], ["O", "2e", 0.6897, 0.25, 0.9244], ["O", "4f", 0.1901, 0.5839, 0.345], ["O", "4f", 0.2101, 0.5828, 0.8518]], "relaxed_in": "r²SCAN", "starting_structure": "a guess, made by putting other elements into another crystal's structure, and relaxing or resizing it with learned potentials"}, "values": {"refractive_index_at_long_wavelengths": 1.75, "electronic_permittivity": 3.06, "refractive_index_at_589_nm": 1.77, "refractive_index_at_589_nm_by_polarisation": {"along b": 1.74, "at 42° from a": 1.77, "at 48° from c": 1.8}, "birefringence_at_long_wavelengths": 0.062, "birefringence_at_589_nm": 0.064, "abbe_number": 44, "onset_of_direct_absorption_at_1_per_μm_eV": 6.08, "onset_above_band_gap_eV": 0.24, "onset_of_direct_absorption_at_10_per_μm_eV": 6.16, "direct_absorption_at_589_nm_per_μm": 0, "efficiency_of_an_ideal_solar_cell_0.5_μm_thick_by_direct_absorption_percent": 0.0}, "ground_state": {"method": "r²SCAN", "program": "dft", "energy_above_hull_meV_per_atom": 0, "magnetic_order": "none"}, "notes_on_the_results": {"notes": ["Every transition is moved up by 1.01 eV, which makes the least direct gap 6.03 eV, as in HSE06. The band gap in HSE06 is 5.85 eV, and without phonons nothing is absorbed between the two.", "The transition across r²SCAN's least direct gap, at the zone-boundary point k = (0.5, 0, 0), is weak: its Kane energy 2|p|²/m is 0.10 eV, as a mean over polarisations. The first transition at that point whose mean Kane energy is 1 eV or more lies 0.18 eV higher.", "Some polarisation reaches 1 per μm at 6.07 eV, and at 6.23 eV all of them do, a spread of 0.16 eV. The first polarisation lies at 6° from a and the last nearly perpendicular to the ab plane, 89° apart.", "Up to 13 eV, the mean ε₂, smoothed by 0.1 eV, has peaks of 3.0 at 6.6 eV, 3.5 at 9.1 eV and 3.0 at 11.7 eV.", "Spin–orbit coupling, which is left out, narrows the least direct gap by 1.26 eV, and may move the onsets by as much.", "The remaining notes are on the crystal's structure and ground state.", "Without spin–orbit coupling, a wide gap in r²SCAN of an oxide of Bi is typically within about 10% of the measured edge of absorption."]}, "run_times": {"this_property": ["HSE06 single point with band energies (24 atoms, 16 k-points, bands at 7 k-points): 29 s on 16 vCPUs (Intel Xeon).", "r²SCAN single point with independent-particle optics (24 atoms, 60 k-points, 30-point k-mesh for the optics, 154 bands, k·p interpolation between the k-points): 42 s on 4 vCPUs (AMD EPYC).", "r²SCAN single point with independent-particle optics (24 atoms, 60 k-points, 1 k-point for the optics, 45 empty bands): 20 s on 4 vCPUs (AMD EPYC).", "Together these used 12 vCPU-minutes."]}}